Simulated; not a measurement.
{"formula": "Ti2InN", "space_group": "P6_3/mmc", "property": "orbital make-up of the electronic states", "method": {"name": "r²SCAN, with Löwdin's projections of the states", "program": "our DFT code", "known_error": "In our tests on 61 crystals, our DFT code and VASP agreed within 0.05 eV on a centre and 1 point on a share nine times in ten, but another choice of orbitals often changes a share by 10 to 60% of itself, and typically moves a centre by 0.1 eV, or by 0.3 for an early metal's d and 0.7 for a metal's p."}, "notes": ["Our DFT code projects the states on free atoms' orbitals, made orthogonal by Löwdin's method, and our own script averages over energy, so counts and shares are approximate.", "A shell's centre is the mean energy of the middle 80% of its filled states, over all its element's atoms, and its marks are the means around their 10% and 90% points. Its count includes its share of the bonds, so a formally empty shell has one too.", "What a shell has below the lowest energy that is counted, as in the 2s bands of N, O and F, is left out, so its count can be short.", "Energies are from the Fermi level, and states are counted down to −12 eV, or −17 for In 5s. A shell may have gaps between its marks, so its centre is a mean and needn't be a level. Weight in a distant band can pull a mark far out, and the centre too.", "Densities of states are of both spins, and are converged to about 5%, except beside narrow peaks and in dips. Those at the Fermi level are averaged over about 0.1 eV, so beside a steep edge they take in its tail.", "The rest of the states lies in shells that aren't named, such as most elements' outer s, or in no orbital, as between the atoms. Most metals' empty p shells aren't projected on, so their neighbours' counts and shares take in part of that weight.", "These states are calculated without spin–orbit coupling, which would split In 5p."], "values": {"filled_shells": {"Ti 3d": {"electrons_per_atom": 2.7, "centre_eV": -2.53, "lower_mark_eV": -6.0, "upper_mark_eV": -0.4}, "In 5s": {"electrons_per_atom": 1.1, "centre_eV": -6.01, "lower_mark_eV": -9.3, "upper_mark_eV": -2.3}, "In 5p": {"electrons_per_atom": 2.3, "centre_eV": -3.34, "lower_mark_eV": -7.6, "upper_mark_eV": -1.3}, "N 2p": {"electrons_per_atom": 4.1, "centre_eV": -5.67, "lower_mark_eV": -6.8, "upper_mark_eV": -4.9}}, "states_at_the_fermi_level_per_eV_per_atom": 0.56, "mean_states_per_eV_per_atom_in_ranges_from_the_fermi_level": {"−1.5 to 0 eV": 0.42, "−0.3 to 0 eV": 0.5, "0 to 0.3 eV": 0.54, "0 to 1.5 eV": 0.76}, "shares_at_the_fermi_level_percent": {"Ti 3d": 87, "In 5p": 6, "N 2p": 2, "the rest": 4}, "states_at_the_fermi_level_per_eV_per_atom_of_its_element": {"Ti 3d": 0.97, "In 5s": 0.011, "In 5p": 0.14, "N 2p": 0.037}}, "structure": {"cell": {"a": 3.072, "c": 14.001}, "sites": [["Ti", "4f", "1/3", "2/3", 0.5795], ["In", "2c", "1/3", "2/3", 0.25], ["N", "2a", 0, 0, 0]], "relaxed_in": "r²SCAN", "starting_structure": "a calculated one from the Materials Project"}, "ground_state": {"method": "r²SCAN", "program": "our DFT code", "energy_above_hull_meV_per_atom": 0, "magnetic_order": "none"}, "notes_on_the_results": {"notes": ["Within 1.5 eV of the Fermi level the density of states, per eV and atom and averaged over about 0.1 eV, is highest (1.09) at +1.20 eV. Within 1.5 eV of the Fermi level it is lowest (0.26) at −0.65 eV."]}, "run_times": {"this_property": ["Our DFT code, r²SCAN single point with density of states (8 atoms, 507 k-points, 3,125-point k-mesh for the density of states): 17 s on 4 vCPUs (AMD EPYC)."]}}